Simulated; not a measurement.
{"formula": "Sr6Sb3O2", "space_group": "I4/mmm", "property": "optical response and colour of a metal", "method": {"name": "r²SCAN+rVV10", "program": "dft", "known_error": "In our tests on 21 metals, its reflectance near 633 nm missed the measured one by 4 percentage points in the median, but by 19 to 28 in copper, TiN and AuAl₂, and in an earlier test by 38 in VN."}, "notes": ["The spectrum is that of independent particles, without local fields or spin–orbit coupling. The free electrons' damping isn't calculated, but taken as 0.1 eV. The transitions between bands are smeared by 0.1 eV, and their lifetimes, which would smooth peaks and dips, are left out.", "A reflectance is a flat surface's at normal incidence, and the colour is that of its mirror reflection in daylight. They and ε are means over polarisations. The film is free-standing and has that mean ε, and the sunlight is AM1.5G. The sphere is far smaller than the wavelength, and a value for a range is a mean over photon energy.", "The lowest plasmon is taken as the first energy at which ε₁ rises through zero with an ε₂ under 2, or under 5 if that zero is sharp. The strongest peak of energy loss can lie far higher."], "structure": {"cell": {"a": 4.972, "c": 26.502}, "sites": [["Sr", "4e", 0, 0, 0.3056], ["Sr", "8g", 0, 0.5, 0.0851], ["Sb", "2a", 0, 0, 0], ["Sb", "4e", 0, 0, 0.1768], ["O", "4e", 0, 0, 0.3969]], "relaxed_in": "r²SCAN+rVV10", "starting_structure": "a calculated one from the Alexandria database"}, "values": {"unscreened_plasma_energy_of_free_electrons_eV": 1.85, "least_unscreened_plasma_energy_over_polarisations_eV": 1.12, "polarisation_of_plasmon_and_onset": "across c", "lowest_plasmon_eV": 1.17, "interband_onset_eV": null, "width_of_clear_window_above_plasmon_eV": 1.07, "reflectance_percent": {"450 nm": 23, "550 nm": 19, "633 nm": 16, "650 nm": 16}, "permittivity_at_633_nm": {"ε1": 5.6, "ε2": 0.39}, "interband_ε2": {"0.5 eV": 19, "0.75 eV": 5.7, "1 eV": 1.7, "1.25 eV": 0.48, "1.5 eV": 0.33, "2 eV": 0.47, "3 eV": 2.9, "5 eV": 9.2}, "colour_CIELAB": {"L*": 51, "a*": -2, "b*": -7, "C*": 7}, "sunlight_absorbed_by_an_opaque_piece_percent": 75, "daylight_through_a_10_nm_film_percent": 82, "width_of_hyperbolic_range_eV": 0.0, "absorption_of_a_small_sphere_in_water_um2_per_um3": {"400 to 700 nm": 3.7, "700 to 1350 nm": 10}, "mean_interband_ε2_from_800_to_2500_nm": 3.8}, "ground_state": {"method": "r²SCAN+rVV10", "program": "dft", "energy_above_hull_meV_per_atom": 72, "magnetic_order": "none"}, "notes_on_the_results": {"notes": ["The free electrons' plasma energy is 1.85 eV (2.1 across c and 1.1 along c). The plasmon is given for light polarised across c, where the crystal conducts best. With the transitions between bands, the lowest plasmon lies at 1.17 eV, where that polarisation's ε₁ rises through zero and ε₂, with the free electrons' part, is 0.85. By axis, the lowest plasmons are: 1.17 eV across c and 1.14 eV (a zero at 0.27 eV is too damped) along c.", "Up to 8 eV, the mean ε₂ of the transitions between bands has a local peak of 9.3 at 5.0 eV. For light polarised across c, the ε₂ of the transitions between bands is already over 1 at 0.3 eV, the lowest energy that is looked at, so no onset is given. But it falls under 1 higher up. Counting only energies below 5 eV, it stays there longest from 1.04 eV, and that stretch ends at 2.24 eV. It stays under 1 from the plasmon up to 2.24 eV, which is a clear window of 1.07 eV.", "At 633 nm, depending on the polarisation, it reflects 15% across c and 19% along c, a contrast of 4 points.", "Between 0.5 and 5 eV, a small sphere of it in water absorbs with its most prominent peak at 0.96 eV, where its cross-section for each volume is 45 μm² per μm³ and ε is −3.1 + 1.7i. The sphere's plasmon needs ε₁ near −3.5 and a small ε₂.", "From 5.58 eV to 6.07 eV, ε₁ is negative for one polarisation and positive for another, and that is the widest of several such stretches. But to count as hyperbolic it has to be larger in size than ε₂ in both, and no such range is 0.05 eV wide. Within that stretch it comes nearest at 5.92 eV, where ε is −0.88 + 5.3i across c and 0.94 + 5.6i along c."]}, "run_times": {"this_property": ["r²SCAN+rVV10 single point with independent-particle optics (11 atoms, 243 k-points, 178 bands, k·p interpolation between the k-points): 59 s on 4 vCPUs (AMD EPYC)."]}}